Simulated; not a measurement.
{"formula": "SiAsSe", "space_group": "Pnna", "property": "Seebeck coefficient against doping and temperature", "of": {"carriers": "electrons"}, "method": {"name": "Boltzmann equation at a constant relaxation time, on r²SCAN's bands with spin–orbit coupling and without rVV10", "program": "The DFT code and BoltzTraP2 26.3.1", "known_error": "In our only tests with gaps over 1 eV in r²SCAN, on three oxides and TiCoSb, whose gaps reach 2.2 eV, it fell short of all 14 measured coefficients, typically by a third. Our checks add no k-points between the lines that a note describes, so a value can occasionally be off by several times what they show, above all where many bands cross near an edge, as in a supercell."}, "notes": ["Each mass is that of one parabolic band with as many electrons and the same conductivity or Seebeck coefficient.", "The values without an axis are for grains of all orientations side by side.", "While one sign of carrier conducts, the coefficient depends on how the relaxation time changes with energy, and not on its length. The second set of values has scattering in proportion to the density of states, which in doped crystals missed measurements by more, nearly always falling short, and sometimes had the wrong sign.", "Doping only moves the Fermi level in the static crystal's bands, which is crude at 10²¹ per cm³. Phonon drag and polarons are left out, and whether the crystal can be so doped or so heated isn't calculated.", "The remaining notes are on the crystal's structure and ground state.", "The gap in r²SCAN+rVV10 is typically 20 to 30% too narrow, by our tests."], "caution": "Some of these results are doubtful; see the notes after them.", "values": {"net_doping_per_cm3": [1e+18, 1e+19, 1e+20, 1e+21], "seebeck_coefficient_microvolt_per_K": {"300 K": [-645, -448, -257, -84], "600 K": [-722, -524, -326, -135], "900 K": [-765, -567, -369, -177]}, "seebeck_coefficient_with_scattering_by_density_of_states_microvolt_per_K": {"300 K": [-556, -360, -182, -74], "600 K": [-677, -479, -285, -111], "900 K": [-729, -531, -334, -147]}, "seebeck_coefficient_by_axis_microvolt_per_K": {"a": {"300 K": [-647, -449, -260, -90], "600 K": [-730, -532, -334, -144], "900 K": [-775, -576, -378, -186]}, "b": {"300 K": [-651, -454, -262, -83], "600 K": [-720, -521, -323, -128], "900 K": [-758, -560, -362, -167]}, "c": {"300 K": [-628, -430, -236, -50], "600 K": [-688, -490, -292, -95], "900 K": [-727, -529, -330, -137]}}, "conductivity_over_relaxation_time_1e18_per_ohm_m_s": {"300 K": [0.024, 0.24, 2.3, 18], "600 K": [0.018, 0.18, 1.8, 16], "900 K": [0.016, 0.16, 1.5, 14]}, "conductivity_over_relaxation_time_by_axis_1e18_per_ohm_m_s": {"a": {"300 K": [0.042, 0.41, 3.9, 33], "600 K": [0.033, 0.33, 3.3, 30], "900 K": [0.029, 0.29, 2.9, 27]}, "b": {"300 K": [0.02, 0.2, 1.9, 16], "600 K": [0.015, 0.15, 1.5, 13], "900 K": [0.013, 0.13, 1.2, 11]}, "c": {"300 K": [0.011, 0.11, 1.0, 6.2], "600 K": [0.0067, 0.066, 0.64, 4.6], "900 K": [0.0047, 0.047, 0.46, 3.6]}}, "fermi_level_above_the_conduction_band_bottom_eV": {"300 K": [-0.13, -0.07, 0.0, 0.09], "600 K": [-0.32, -0.2, -0.08, 0.07], "900 K": [-0.53, -0.35, -0.17, 0.04]}, "conductivity_mass_in_electron_masses": {"300 K": [1.2, 1.2, 1.2, 1.5], "600 K": [1.5, 1.5, 1.6, 1.8], "900 K": [1.8, 1.8, 1.8, 2.0]}, "seebeck_mass_in_electron_masses": {"300 K": [3.2, 3.2, 3.3, 2.9], "600 K": [2.9, 2.9, 2.9, 2.6], "900 K": [2.7, 2.7, 2.7, 2.6]}, "highest_power_factor_over_relaxation_time_1e10_W_per_m_K2_s": {"300 K": 19, "600 K": 31, "900 K": 44}, "doping_at_that_power_factor_per_cm3": {"300 K": 3e+20, "600 K": 6e+20, "900 K": 1e+21}, "seebeck_coefficient_at_that_power_factor_microvolt_per_K": {"300 K": -163, "600 K": -178, "900 K": -177}, "gap_of_these_bands_eV": 2.3}, "structure": {"cell": {"a": 4.948, "b": 9.898, "c": 12.035}, "sites": [["Si", "4c", 0.25, 0, 0.2348], ["Si", "4d", 0.702, 0.25, 0.25], ["As", "8e", 0.0729, 0.5889, 0.8642], ["Se", "8e", 0.0638, 0.6531, 0.3846]], "relaxed_in": "r²SCAN+rVV10", "starting_structure": "a guess, made by putting other elements into another crystal's structure, and relaxing or resizing it with learned potentials"}, "ground_state": {"method": "r²SCAN+rVV10", "program": "dft", "energy_above_hull_meV_per_atom": 0, "magnetic_order": "none"}, "notes_on_the_results": {"notes": ["The bands have a gap of 2.30 eV, against a gap of 2.32 eV without spin–orbit coupling.", "The sums count the calculated bands' states within 1.2 eV of the band edges, with BoltzTraP2's limit on the Fermi function's argument (fd._FD_XMAX) set to 60. For the second set, our script finds the mean squared velocity at each energy in bins of 0.005 meV, on up to eight randomly shifted k-meshes.", "BoltzTraP2 interpolated the bands from 855 k-points that symmetry leaves distinct, and misses further points near the edges by about 1 meV. The crystal's lattice planes lie up to 12.0 Å apart, so each k-point near a band edge was put on a line of 16 across the zone, at right angles to those planes. As a check, the sums were repeated with lines of half as many, and with a Fourier series that is smoother from one line to the next, each time with other random shifts. That changes the given tables of Seebeck coefficients and conductivities by 2% or less, with a coefficient's size taken as at least 86 μV/K and at most 500.", "The highest power factor is sought among the dopings of 10¹⁷ to 10²¹ per cm³ that give the coefficient the carriers' own sign, and leave the Fermi level within 0.5 eV of the gap. At 900 K it is still rising at one of those limits."]}, "run_times": {"this_property": ["r²SCAN single point (24 atoms, 16 k-points): 14 s on 4 vCPUs (AMD EPYC).", "r²SCAN single point (24 atoms, 72 k-points): 34 s on 16 vCPUs (AMD EPYC).", "r²SCAN single point with band energies, 2 runs (24 atoms, 16 k-points): 20 s (bands at 60 k-points) and 21 s (bands at 50 k-points) on 16 vCPUs (AMD EPYC).", "r²SCAN single point with band energies, 4 runs (24 atoms, 16 k-points, bands at 10 k-points): 18 to 23 s each on 4 vCPUs (AMD EPYC), summing to 79 s.", "r²SCAN+SOC single point with band energies, 3 runs (24 atoms, 16 k-points): from 55 s (bands at 22 k-points) to 4.7 min (bands at 137 k-points) on 16 vCPUs (Intel Xeon), summing to 8.6 min.", "r²SCAN+SOC single point with band energies, 5 runs (24 atoms, 16 k-points): from 2.1 min to 7.3 min (both of those: bands at 127 k-points) on 16 vCPUs (Intel Xeon), summing to 25 min.", "BoltzTraP2, band interpolation and Boltzmann transport, 3 runs (24 atoms, 25 bands): from 15 s (451 irreducible k-points) to 17 s (855 irreducible k-points) on 4 vCPUs (AMD EPYC), summing to 49 s.", "Together these used 9.4 vCPU-hours."]}}